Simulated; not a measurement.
{"formula": "Sc2(SO4)3", "space_group": "R-3c", "property": "refractive index and optical absorption", "method": {"name": "r²SCAN by independent particles, moved to HSE06's gap, without excitons, local fields, phonons or spin–orbit coupling", "program": "dft", "known_error": "In our tests on 54 crystals with direct gaps over 1.2 eV, it missed the refractive index measured below the gap by 3% on average, while Abbe numbers were about a quarter too high, and absorption near the edge was often only half the measured."}, "notes": ["The onsets share the error of HSE06's gap. In our tests on 19 crystals other than halides to which it gave over 6 eV, HSE06 missed the measured gap, mostly an edge of absorption, by 0.65 eV on average, and was usually too narrow.", "The remaining notes are on the crystal's structure and ground state.", "The gap in r²SCAN is typically 20 to 30% too narrow, by our tests."], "values": {"refractive_index_at_long_wavelengths": 1.59, "electronic_permittivity": 2.52, "refractive_index_at_589_nm": 1.6, "refractive_index_at_589_nm_by_polarisation": {"across c": 1.61, "along c": 1.6}, "birefringence_at_long_wavelengths": 0.005, "birefringence_at_589_nm": 0.005, "abbe_number": 53, "onset_of_direct_absorption_at_1_per_μm_eV": 6.66, "onset_above_band_gap_eV": 0.11, "onset_of_direct_absorption_at_10_per_μm_eV": 6.78, "direct_absorption_at_589_nm_per_μm": 0, "efficiency_of_an_ideal_solar_cell_0.5_μm_thick_by_direct_absorption_percent": 0.0}, "structure": {"cell": {"a": 8.791, "c": 22.628}, "sites": [["Sc", "12c", 0, 0, 0.1438], ["S", "18e", 0.2865, 0, 0.25], ["O", "36f", 0.0284, 0.206, 0.9084], ["O", "36f", 0.0286, 0.2055, 0.1974]], "relaxed_in": "r²SCAN", "starting_structure": "a measured one from the Crystallography Open Database"}, "ground_state": {"method": "r²SCAN", "program": "dft", "energy_above_hull_meV_per_atom": 0, "magnetic_order": "none"}, "notes_on_the_results": {"notes": ["Every transition is moved up by 1.49 eV, which makes the least direct gap 6.60 eV, as in HSE06. The band gap in HSE06 is 6.55 eV, and without phonons nothing is absorbed between the two.", "The transition across r²SCAN's least direct gap, at Γ, is forbidden or nearly so: its Kane energy 2|p|²/m is under 0.01 eV. The first transition at that point whose mean Kane energy is 1 eV or more lies 0.30 eV higher.", "The polarisations' onsets lie close together: their spread, from where one reaches 1 per μm to where all do, is 0.07 eV.", "Up to 14 eV, the mean ε₂, smoothed, has peaks of 3.6 at 7.3 eV, 1.8 at 9.2 eV and 3.1 at 12.1 eV."]}, "run_times": {"this_property": ["HSE06 single point with band energies (34 atoms, 16 k-points, bands at 2 k-points): 29 s on 16 vCPUs (AMD EPYC).", "r²SCAN single point with independent-particle optics, 2 runs (34 atoms, 50 k-points): 30 s (1 k-point for the optics, 86 empty bands) and 13 min (126 empty bands) on 4 vCPUs (AMD EPYC).", "Together these used 60 vCPU-minutes."]}}